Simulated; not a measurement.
{"formula": "(NH4)2C4O4", "space_group": "C2/m", "property": "refractive index and optical absorption", "method": {"name": "r²SCAN+rVV10 by independent particles, moved to HSE06's gap, without excitons, local fields, phonons or spin–orbit coupling", "program": "dft", "known_error": "In our tests on three crystals of molecules or rare-gas atoms the refractive index was 6 to 9% too high, partly because their relaxed cells are denser than the measured ones."}, "notes": ["Local fields, which are strong in a molecule or a molecular ion, would lower the index most along its bonds, and can halve the birefringence, though they hardly changed a carbonate's.", "The onsets rest on HSE06's gap, which is too narrow in such crystals, and leave out excitons, which lower a real edge and so take back much of that error, or reverse it. In our two tests, that gap lay 0.3 and 0.4 eV above the measured edge of absorption.", "The remaining notes are on the crystal's structure and ground state.", "In a crystal of molecules, the gap in r²SCAN+rVV10 was typically 35 to 45% narrower than by G₀W₀ in our tests."], "structure": {"cell": {"a": 8.171, "b": 10.427, "c": 4.051, "beta": 109.95}, "sites": [["C", "4i", 0.0658, 0, 0.4633], ["C", "4i", 0.2229, 0, 0.366], ["H", "8j", 0.0558, 0.3393, 0.8568], ["H", "8j", 0.0974, 0.2266, 0.165], ["O", "8j", 0.218, 0.392, 0.6717], ["N", "4g", 0, 0.2831, 0]], "relaxed_in": "r²SCAN+rVV10", "starting_structure": "a measured one from the Crystallography Open Database"}, "values": {"refractive_index_at_long_wavelengths": 1.64, "electronic_permittivity": 2.69, "refractive_index_at_589_nm": 1.67, "refractive_index_at_589_nm_by_polarisation": {"at 34° from c": 1.44, "along b": 1.68, "at 14° from a": 1.85}, "birefringence_at_long_wavelengths": 0.372, "birefringence_at_589_nm": 0.407, "abbe_number": 34, "onset_of_direct_absorption_at_1_per_μm_eV": 5.27, "onset_above_band_gap_eV": 0.9, "onset_of_direct_absorption_at_10_per_μm_eV": 5.52, "direct_absorption_at_589_nm_per_μm": 0, "efficiency_of_an_ideal_solar_cell_0.5_μm_thick_by_direct_absorption_percent": 0.0}, "ground_state": {"method": "r²SCAN+rVV10", "program": "dft", "energy_above_hull_meV_per_atom": 181, "magnetic_order": "none"}, "notes_on_the_results": {"notes": ["Every transition is moved up by 1.22 eV, which makes the least direct gap 4.50 eV, as in HSE06. The band gap in HSE06 is 4.37 eV, and without phonons nothing is absorbed between the two.", "The transition across r²SCAN+rVV10's least direct gap, at Γ, is forbidden or nearly so: its Kane energy 2|p|²/m is under 0.01 eV. The first transition at that point whose mean Kane energy is 1 eV or more lies 1.42 eV higher.", "Direct absorption that is under 1 per μm, but can still matter in a thick piece, begins at the least direct gap of 4.50 eV.", "Some polarisation reaches 1 per μm at 5.23 eV, and at 5.85 eV all of them do, a spread of 0.62 eV. The first polarisation lies at 14° from a and the last at 41° from c, 83° apart.", "Up to 12 eV, the mean ε₂, smoothed by 0.1 eV, has peaks of 4.4 at 6.1 eV, 4.7 at 7.7 eV, 2.7 at 8.8 eV and 1.7 at 9.5 eV."]}, "run_times": {"this_property": ["HSE06 single point with band energies (18 atoms, 36 k-points, bands at 6 k-points): 10 s on 16 vCPUs (Intel Xeon).", "r²SCAN+rVV10 single point with independent-particle optics (18 atoms, 112 k-points, 71 bands, k·p interpolation between the k-points): 45 s on 4 vCPUs (Intel Xeon).", "r²SCAN+rVV10 single point with independent-particle optics (18 atoms, 112 k-points, 1 k-point for the optics, 26 empty bands): 23 s on 4 vCPUs (Intel Xeon).", "Together these used 7.2 vCPU-minutes."]}}